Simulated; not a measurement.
{"formula": "CaPdBi2", "space_group": "P4/nmm", "property": "Bader charges", "method": {"name": "r²SCAN+rVV10, with Bader's analysis of the density", "program": "our DFT code", "known_error": "In our tests on over 100 crystals, our DFT code's and VASP's mean charges of an element differed by 0.01 e in the median, and by about 0.3 e at most, in perchlorates, where our DFT code's match a calculation with all the electrons."}, "notes": ["Sites are numbered by element in the order of the structure's list, and are given only where an element's atoms differ by 0.05 e or more.", "A Bader charge is not an oxidation state: in a salt it's usually smaller, and in an alloy it also counts how the atoms share the space.", "Our own script averages the atoms' charges, and gives any maximum of the density on a bond between two like atoms of a non-metal or metalloid to those atoms.", "Electrons between the atoms, as in an electride, count as an atom's unless the density has a maximum there.", "The values leave out spin–orbit coupling."], "structure": {"origin_choice": 2, "cell": {"a": 4.64, "c": 9.554}, "sites": [["Ca", "2c", 0.25, 0.25, 0.2352], ["Pd", "2a", 0.75, 0.25, 0], ["Bi", "2b", 0.75, 0.25, 0.5], ["Bi", "2c", 0.25, 0.25, 0.8399]], "relaxed_in": "r²SCAN+rVV10", "starting_structure": "a calculated one from the Alexandria database"}, "values": {"mean_charges_e": {"Ca": 1.38, "Pd": -0.68, "Bi": -0.35}, "charges_of_unlike_sites_e": {"Bi1": -0.55, "Bi2": -0.15}, "mean_basin_volumes_Å3": {"Ca": 14.4, "Pd": 21.9, "Bi": 33.3}}, "ground_state": {"method": "r²SCAN+rVV10", "program": "our DFT code", "energy_above_hull_meV_per_atom": 23, "magnetic_order": "none"}, "run_times": {"this_property": ["Our DFT code, r²SCAN+rVV10 single point with Bader charges (8 atoms, 432 k-points): 26 s on 4 vCPUs (AMD EPYC)."]}}